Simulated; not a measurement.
{"formula": "CaSn2Bi2", "space_group": "R-3m", "property": "Bader charges", "method": {"name": "r²SCAN+rVV10, with Bader's analysis of the density", "program": "our DFT code", "known_error": "In our tests on over 100 crystals, our DFT code's and VASP's mean charges of an element differed by 0.01 e in the median, and by about 0.3 e at most, in perchlorates, where our DFT code's match a calculation with all the electrons."}, "notes": ["A Bader charge is not an oxidation state: in a salt it's usually smaller, and in an alloy it also counts how the atoms share the space.", "Our own script averages the atoms' charges, and gives any maximum of the density on a bond between two like atoms of a non-metal or metalloid to those atoms.", "Electrons between the atoms, as in an electride, count as an atom's unless the density has a maximum there.", "The values leave out spin–orbit coupling."], "values": {"mean_charges_e": {"Ca": 1.38, "Sn": 0.27, "Bi": -0.96}, "mean_basin_volumes_Å3": {"Ca": 16.1, "Sn": 28.6, "Bi": 43.2}}, "structure": {"cell": {"a": 4.515, "c": 27.139}, "sites": [["Ca", "3a", 0, 0, 0], ["Sn", "6c", 0, 0, 0.2039], ["Bi", "6c", 0, 0, 0.4058]], "relaxed_in": "r²SCAN+rVV10", "starting_structure": "a calculated one from the Alexandria database"}, "ground_state": {"method": "r²SCAN+rVV10", "program": "our DFT code", "energy_above_hull_meV_per_atom": 56, "magnetic_order": "none"}, "run_times": {"this_property": ["Our DFT code, r²SCAN+rVV10 single point with Bader charges (5 atoms, 722 k-points): 34 s on 4 vCPUs (Intel Xeon)."]}}